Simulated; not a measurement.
{"formula": "Ca2Pd(PO4)2", "space_group": "C2/m", "property": "orbital make-up of the electronic states", "method": {"name": "r²SCAN, with Löwdin's projections of the states", "program": "our DFT code", "known_error": "In our tests on 61 crystals, our DFT code and VASP agreed within 0.05 eV on a centre and 1 point on a share nine times in ten, but another choice of orbitals often changes a share by 10 to 60% of itself, and typically moves a centre by 0.1 eV, or by 0.3 for an early metal's d and 0.7 for a metal's p."}, "notes": ["Our DFT code projects the states on free atoms' orbitals, made orthogonal by Löwdin's method, and our own script averages over energy, so counts and shares are approximate.", "A shell's centre is the mean energy of the middle 80% of its filled states, over all its element's atoms, and its marks are the means around their 10% and 90% points. Its count includes its share of the bonds, so a formally empty shell has one too.", "What a shell has below the lowest energy that is counted, as in the 2s bands of N, O and F, is left out, so its count can be short.", "Energies are from the valence-band top, and states are counted down to −12 eV. A shell may have gaps between its marks, so its centre is a mean and needn't be a level. Weight in a distant band can pull a mark far out, and the centre too.", "The shares of the highest filled and the lowest empty state are means over any states that are degenerate with them. Those within 0.3 eV can differ, since a flatter band nearby can outweigh that state.", "The rest of the states lies in shells that aren't named, such as most elements' outer s, or in no orbital, as between the atoms. Most metals' empty p shells aren't projected on, so their neighbours' counts and shares take in part of that weight.", "The empty d shell of Ca is projected on for the shares, and not for the counts.", "The d shell of Ca is wide enough to take in part of the neighbours' states, so its weight in the filled states can be too high.", "The remaining notes are on the crystal's structure and ground state.", "In our tests on compounds of Rh, Ir, Pd, Pt or Au with oxygen or a halogen, the gap in r²SCAN was typically 30 to 50% narrower than HSE06's, which may itself be too wide."], "values": {"filled_shells": {"Pd 4d": {"electrons_per_atom": 8.6, "centre_eV": -1.3, "lower_mark_eV": -5.4, "upper_mark_eV": -0.2}, "P 3p": {"electrons_per_atom": 1.1, "centre_eV": -5.89, "lower_mark_eV": -7.0, "upper_mark_eV": -3.4}, "O 2p": {"electrons_per_atom": 5.1, "centre_eV": -3.73, "lower_mark_eV": -7.0, "upper_mark_eV": -1.5}}, "shares_within_0.3_eV_of_the_valence_band_top_percent": {"Pd 4d": 66, "O 2p": 27, "Ca 3d": 1, "the rest": 6}, "shares_within_0.3_eV_of_the_conduction_band_bottom_percent": {"Pd 4d": 56, "O 2p": 29, "P 3p": 3, "Ca 3d": 1, "the rest": 11}, "shares_of_the_highest_filled_state_percent": {"Pd 4d": 64, "O 2p": 29, "Ca 3d": 1, "the rest": 6}, "shares_of_the_lowest_empty_state_percent": {"Pd 4d": 57, "O 2p": 27, "P 3p": 3, "Ca 3d": 2, "the rest": 11}}, "structure": {"cell": {"a": 11.203, "b": 5.095, "c": 6.298, "beta": 107.99}, "sites": [["Ca", "4i", 0.3349, 0, 0.2786], ["Pd", "2a", 0, 0, 0], ["P", "4i", 0.3465, 0, 0.7756], ["O", "4i", 0.2147, 0, 0.6108], ["O", "4i", 0.4478, 0, 0.6629], ["O", "8j", 0.1425, 0.258, 0.0656]], "relaxed_in": "r²SCAN", "starting_structure": "a calculated one, made by putting other elements into a structure from the Materials Project or the Crystallography Open Database and relaxing it with the learned potential PET-OMat"}, "ground_state": {"method": "r²SCAN", "program": "our DFT code", "energy_above_hull_meV_per_atom": 37, "magnetic_order": "none"}, "run_times": {"this_property": ["Our DFT code, r²SCAN single point with density of states, 2 runs (13 atoms, 180 k-points, 1,440-point k-mesh for the density of states): 24 to 25 s each on 16 vCPUs (AMD EPYC).", "Of these, the runs added for the analysis of the shells (methods run: r²SCAN) used 6.4 vCPU-minutes.", "Of these, the runs added for the analysis of the band edges (methods run: r²SCAN) used 6.7 vCPU-minutes.", "A calculation may also rest on runs that weren't added for it."]}}